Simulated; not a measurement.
{"formula": "RbAlSiO4", "space_group": "Pna2_1", "property": "Seebeck coefficient against doping and temperature", "of": {"carriers": "electrons"}, "method": {"name": "Boltzmann equation at a constant relaxation time, on r²SCAN's bands with spin–orbit coupling", "program": "The DFT code and BoltzTraP2 26.3.1", "known_error": "In our only tests with gaps over 1 eV in r²SCAN, on three oxides and TiCoSb, whose gaps reach 2.2 eV, it fell short of all 14 measured coefficients, typically by a third. Our checks add no k-points between the lines that a note describes, so a value can occasionally be off by several times what they show, above all where many bands cross near an edge, as in a supercell."}, "notes": ["Each mass is that of one parabolic band with as many electrons and the same conductivity or Seebeck coefficient.", "The values without an axis are for grains of all orientations side by side.", "While one sign of carrier conducts, the coefficient depends on how the relaxation time changes with energy, and not on its length. The second set of values has scattering in proportion to the density of states, which in doped crystals missed measurements by more, nearly always falling short, and sometimes had the wrong sign.", "The highest power factor is sought among the dopings of 10¹⁷ to 10²¹ per cm³ that give the coefficient the carriers' own sign, and leave the Fermi level within 0.5 eV of the gap.", "Doping only moves the Fermi level in the static crystal's bands, which is crude at 10²¹ per cm³. Phonon drag and polarons are left out, and whether the crystal can be so doped or so heated isn't calculated.", "The remaining notes are on the crystal's structure and ground state.", "The gap in r²SCAN is typically 20 to 30% too narrow, by our tests."], "values": {"net_doping_per_cm3": [1e+18, 1e+19, 1e+20, 1e+21], "seebeck_coefficient_microvolt_per_K": {"300 K": [-395, -205, -64, null], "600 K": [-485, -290, -118, null], "900 K": [-538, -342, -159, null]}, "seebeck_coefficient_with_scattering_by_density_of_states_microvolt_per_K": {"300 K": [-350, -165, -42, null], "600 K": [-439, -245, -83, null], "900 K": [-490, -294, -118, null]}, "seebeck_coefficient_by_axis_microvolt_per_K": {"a": {"300 K": [-395, -205, -64, null], "600 K": [-485, -290, -118, null], "900 K": [-538, -341, -158, null]}, "b": {"300 K": [null, null, -64, null], "600 K": [null, null, -118, null], "900 K": [-538, -342, -159, null]}, "c": {"300 K": [-395, -205, -64, null], "600 K": [-485, -290, -118, null], "900 K": [-538, -342, -159, null]}}, "conductivity_over_relaxation_time_1e18_per_ohm_m_s": {"300 K": [0.06, 0.59, 5.8, null], "600 K": [0.059, 0.58, 5.7, null], "900 K": [0.057, 0.57, 5.6, null]}, "conductivity_over_relaxation_time_by_axis_1e18_per_ohm_m_s": {"a": {"300 K": [0.059, 0.58, 5.6, null], "600 K": [0.057, 0.57, 5.6, null], "900 K": [0.056, 0.56, 5.5, null]}, "b": {"300 K": [null, null, 5.9, null], "600 K": [null, null, 5.8, null], "900 K": [0.058, 0.58, 5.7, null]}, "c": {"300 K": [0.06, 0.6, 5.8, null], "600 K": [0.059, 0.58, 5.7, null], "900 K": [0.057, 0.57, 5.6, null]}}, "fermi_level_above_the_conduction_band_bottom_eV": {"300 K": [-0.05, 0.02, 0.16, null], "600 K": [-0.16, -0.04, 0.15, null], "900 K": [-0.29, -0.11, 0.12, null]}, "conductivity_mass_in_electron_masses": {"300 K": [0.47, 0.47, 0.49, null], "600 K": [0.48, 0.48, 0.5, null], "900 K": [0.49, 0.49, 0.5, null]}, "seebeck_mass_in_electron_masses": {"300 K": [0.46, 0.47, 0.47, null], "600 K": [0.47, 0.47, 0.47, null], "900 K": [0.47, 0.47, 0.48, null]}, "highest_power_factor_over_relaxation_time_1e10_W_per_m_K2_s": {"300 K": null, "600 K": 7.9, "900 K": 14}, "doping_at_that_power_factor_per_cm3": {"300 K": null, "600 K": 8e+19, "900 K": 1e+20}, "seebeck_coefficient_at_that_power_factor_microvolt_per_K": {"300 K": null, "600 K": -135, "900 K": -133}, "gap_of_these_bands_eV": 5.19}, "structure": {"cell": {"a": 8.756, "b": 9.209, "c": 5.324}, "sites": [["Rb", "4a", 0.0011, 0.2065, 0], ["Al", "4a", 0.1875, 0.5832, 0.0196], ["Si", "4a", 0.1934, 0.416, 0.52], ["O", "4a", 0.0097, 0.415, 0.5184], ["O", "4a", 0.2423, 0.9595, 0.743], ["O", "4a", 0.2429, 0.0337, 0.2237], ["O", "4a", 0.2476, 0.7564, 0.1024]], "relaxed_in": "r²SCAN", "starting_structure": "a calculated one from the Materials Project"}, "ground_state": {"method": "r²SCAN", "program": "dft", "energy_above_hull_meV_per_atom": 0, "magnetic_order": "none"}, "notes_on_the_results": {"notes": ["The bands have a gap of 5.19 eV, against a gap of 5.19 eV without spin–orbit coupling.", "Within 0.3 eV of their bottom, the conduction bands have minima at Γ (one valley).", "The sums count the calculated bands' states within 1.2 eV of the band edges, with BoltzTraP2's limit on the Fermi function's argument (fd._FD_XMAX) set to 60. For the second set, our script finds the mean squared velocity at each energy in bins of 0.005 meV, on up to eight randomly shifted k-meshes.", "BoltzTraP2 interpolated the bands from 344 k-points that symmetry leaves distinct, and misses further points near the edges by about 1 meV. The crystal's lattice planes lie up to 9.2 Å apart, so each k-point near a band edge was put on a line of 12 across the zone, at right angles to those planes. As a check, the sums were repeated with lines of half as many, and with a Fourier series that is smoother from one line to the next, each time with other random shifts. That changes the given tables of Seebeck coefficients and conductivities by 5% or less, with a coefficient's size taken as at least 86 μV/K and at most 500. Any that it changes by over 5%, or doesn't give, is null, as is an axis's coefficient wherever its conductivity is. So is any mass or power factor that rests on one, or itself changes by over 10%, or whose best doping isn't settled.", "A Seebeck coefficient is also null where the Fermi level would lie over 0.5 eV beyond the gap, which wasn't calculated."]}, "run_times": {"this_property": ["r²SCAN+SOC single point with band energies, 3 runs (28 atoms, 24 k-points): from 37 s (bands at 24 k-points) to 2.5 min (bands at 106 k-points) on 16 vCPUs (AMD EPYC), summing to 4.0 min.", "r²SCAN+SOC single point with band energies (28 atoms, 24 k-points, bands at 219 k-points): 4.9 min on 16 vCPUs (Intel Xeon).", "BoltzTraP2, band interpolation and Boltzmann transport, 3 runs (28 atoms, 28 bands): from 25 s (223 irreducible k-points) to 29 s (344 irreducible k-points) on 4 vCPUs (AMD EPYC), summing to 83 s.", "BoltzTraP2, band interpolation and search for valleys (28 atoms, 28 bands, 131 irreducible k-points): 2 s on 4 vCPUs (Intel Xeon).", "Together these used 2.5 vCPU-hours."]}}